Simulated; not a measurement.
{"formula": "BiInWO6", "space_group": "P-31c", "property": "Bader charges", "method": {"name": "r²SCAN, with Bader's analysis of the density", "program": "our DFT code", "known_error": "In our tests on over 100 crystals, our DFT code's and VASP's mean charges of an element differed by 0.01 e in the median, and by about 0.3 e at most, in perchlorates, where our DFT code's match a calculation with all the electrons."}, "notes": ["A Bader charge is not an oxidation state: in a salt it's usually smaller, and in an alloy it also counts how the atoms share the space.", "Our own script averages the atoms' charges, and gives any maximum of the density on a bond between two like atoms of a non-metal or metalloid to those atoms.", "The values leave out spin–orbit coupling.", "The remaining notes are on the crystal's structure and ground state.", "The gap in r²SCAN is typically 20 to 30% too narrow, by our tests.", "With spin–orbit coupling a gap in r²SCAN is usually too narrow, so it needn't be nearer the real one than the gap without."], "structure": {"cell": {"a": 5.405, "c": 9.709}, "sites": [["Bi", "2b", 0, 0, 0], ["In", "2c", "1/3", "2/3", 0.25], ["W", "2d", "2/3", "1/3", 0.25], ["O", "12i", 0.0318, 0.3796, 0.6382]], "relaxed_in": "r²SCAN", "starting_structure": "a calculated one from the Alexandria database"}, "values": {"mean_charges_e": {"Bi": 2.11, "In": 2.01, "W": 3.14, "O": -1.21}, "mean_basin_volumes_Å3": {"Bi": 18.1, "In": 11.6, "W": 8.6, "O": 14.1}}, "ground_state": {"method": "r²SCAN", "program": "our DFT code", "energy_above_hull_meV_per_atom": 86, "magnetic_order": "none"}, "run_times": {"this_property": ["Our DFT code, r²SCAN single point with Bader charges (18 atoms, 196 k-points): 25 s on 4 vCPUs (AMD EPYC)."]}}